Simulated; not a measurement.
{"formula": "Rb3LiU2Se6", "space_group": "C2/m", "property": "Bader charges", "method": {"name": "r²SCAN+rVV10, with Bader's analysis of the density", "program": "our DFT code", "known_error": "In our tests on over 100 crystals, our DFT code's and VASP's mean charges of an element differed by 0.01 e in the median, and by about 0.3 e at most, in perchlorates, where our DFT code's match a calculation with all the electrons."}, "notes": ["A Bader charge is not an oxidation state: in a salt it's usually smaller, and in an alloy it also counts how the atoms share the space.", "Our own script averages the atoms' charges, and gives any maximum of the density on a bond between two like atoms of a non-metal or metalloid to those atoms.", "Electrons between the atoms, as in an electride, count as an atom's unless the density has a maximum there.", "The values leave out spin–orbit coupling.", "The remaining notes are on the crystal's structure and ground state.", "A partly filled 5f shell has several states in r²SCAN, and a calculation can end in one that is up to 0.1 eV per atom above the lowest, with another gap and another ranking of the magnetic orders.", "The ground state's moments on uranium are the spins alone, without the orbital moments that spin–orbit coupling brings. The real moments on uranium, and their order, may be quite different, or they may vanish.", "r²SCAN puts the filled 5f levels of uranium too high and the empty ones too low, which can close a gap, and then makes its magnetic order unreliable.", "The ground state's two gaps alone don't show whether spin–orbit coupling has inverted the bands.", "r²SCAN+rVV10 can give a metal moments that are too large, or that the real one lacks, and can choose the wrong order."], "caution": "The crystal's structure or ground state is in some doubt; see the notes after the results.", "structure": {"cell": {"a": 7.313, "b": 12.671, "c": 8.216, "beta": 107.06}, "sites": [["Rb", "2a", 0, 0, 0], ["Rb", "4g", 0, 0.3411, 0], ["Li", "2d", 0, 0.5, 0.5], ["U", "4h", 0, 0.1672, 0.5], ["Se", "4i", 0.2196, 0, 0.6927], ["Se", "8j", 0.2394, 0.326, 0.698]], "relaxed_in": "r²SCAN+rVV10", "starting_structure": "a calculated one from the Alexandria database"}, "values": {"mean_charges_e": {"Rb": 0.79, "Li": 0.92, "U": 1.98, "Se": -1.21}, "mean_basin_volumes_Å3": {"Rb": 28.3, "Li": 4.5, "U": 21.0, "Se": 38.7}}, "ground_state": {"method": "r²SCAN+rVV10", "program": "our DFT code", "energy_above_hull_meV_per_atom": 8, "magnetic_order": "ferromagnetic", "kind_of_order_is_decided_in_this_method": false}, "notes_on_the_results": {"notes": ["The remaining notes are on the crystal's structure and ground state.", "The magnetic order is undecided, since the lowest states are too close to rank with confidence.", "The magnetic order is in doubt, since the runs that ranked the orders may have filled the orbitals differently.", "The ground state's bands, in r²SCAN+rVV10, touch or overlap only slightly, and that functional can close a real gap."]}, "run_times": {"this_property": ["Our DFT code, r²SCAN+rVV10 single point with Bader charges (12 atoms, 240 k-points, spin-polarised): 2.2 min on 16 vCPUs (Intel Xeon)."]}}